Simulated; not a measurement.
{"formula": "Nb2Ni3Ga", "space_group": "Fmmm", "property": "optical response and colour of a metal", "method": {"name": "r²SCAN", "program": "dft", "known_error": "In our tests on 21 metals, its reflectance near 633 nm missed the measured one by 4 percentage points in the median, but by 19 to 28 in copper, TiN and AuAl₂, and in an earlier test by 38 in VN."}, "notes": ["The spectrum is that of independent particles, without local fields or spin–orbit coupling. The free electrons' damping isn't calculated, but taken as 0.1 eV. The transitions between bands are smeared by 0.1 eV, and their lifetimes, which would smooth peaks and dips, are left out.", "A reflectance is a flat surface's at normal incidence, and the colour is that of its mirror reflection in daylight. They and ε are means over polarisations. The film is free-standing and has that mean ε, and the sunlight is AM1.5G. The sphere is far smaller than the wavelength, and a value for a range is a mean over photon energy.", "The lowest plasmon is taken as the first energy at which ε₁ rises through zero with an ε₂ under 2, or under 5 if that zero is sharp. The strongest peak of energy loss can lie far higher. Over 8 eV ε₁ often grazes zero, so the plasmon can be many eV wide, and another zero could have counted. Its energy hasn't been tested against measurement."], "caution": "The crystal's structure or ground state is in some doubt; see the notes after the results.", "structure": {"cell": {"a": 5.238, "b": 8.404, "c": 14.556}, "sites": [["Nb", "8f", 0.25, 0.25, 0.25], ["Nb", "8g", 0.2442, 0, 0], ["Ni", "8i", 0, 0, 0.1683], ["Ni", "16m", 0, 0.2484, 0.4161], ["Ga", "8i", 0, 0, 0.3346]], "relaxed_in": "r²SCAN", "starting_structure": "a calculated one from the Alexandria database"}, "values": {"unscreened_plasma_energy_of_free_electrons_eV": 4.38, "least_unscreened_plasma_energy_over_polarisations_eV": 3.17, "polarisation_of_plasmon_and_onset": "along a", "lowest_plasmon_eV": 16.42, "interband_onset_eV": null, "reflectance_percent": {"450 nm": 62, "550 nm": 61, "633 nm": 60, "650 nm": 60}, "permittivity_at_633_nm": {"ε1": 2.0, "ε2": 31}, "interband_ε2": {"0.5 eV": 56, "0.75 eV": 50, "1 eV": 41, "1.25 eV": 37, "1.5 eV": 34, "2 eV": 31, "3 eV": 20, "5 eV": 11}, "colour_CIELAB": {"L*": 82, "a*": -1, "b*": 0, "C*": 1}, "sunlight_absorbed_by_an_opaque_piece_percent": 38, "daylight_through_a_10_nm_film_percent": 14, "width_of_hyperbolic_range_eV": 0.0, "absorption_of_a_small_sphere_in_water_um2_per_um3": {"400 to 700 nm": 9.8, "700 to 1350 nm": 3.6}, "mean_interband_ε2_from_800_to_2500_nm": 42}, "ground_state": {"method": "r²SCAN", "program": "dft", "energy_above_hull_meV_per_atom": 56, "magnetic_order": "none"}, "notes_on_the_results": {"notes": ["The free electrons' plasma energy is 4.38 eV (6.1 along a, 3.3 along b and 3.2 along c). The plasmon is given for light polarised along a, where the crystal conducts best. That polarisation's ε₁ first rises through zero at 4.47 eV, but with an ε₂ of 14 that is too damped to count as a plasmon. The lowest zero that is sharp, or has little loss, is the plasmon at 16.42 eV.", "For light polarised along a, the ε₂ of the transitions between bands is already over 1 at 0.3 eV, the lowest energy that is looked at, so no onset is given. A clear window, in which it stays under 1 just above the plasmon, is looked for only where the plasmon lies under 5 eV.", "At 633 nm, by axis, ε is −8.2 + 35i along a, 8.5 + 28i along b and 5.7 + 30i along c. Depending on the polarisation, it reflects 66% along a, 55% along b and 58% along c, a contrast of 11 points.", "The absorption of a small sphere of it in water has no strong, clear peak between 0.5 and 5 eV, but rises to 50 μm² per μm³ by 5 eV. The sphere's plasmon needs ε₁ near −3.5 and a small ε₂.", "From 0.61 eV to 2.71 eV, ε₁ is negative for one polarisation and positive for another. But to count as hyperbolic it has to be larger in size than ε₂ in both, and no such range is 0.05 eV wide. Within that stretch it comes nearest at 1.11 eV, where ε is −19 + 51i along a, 13 + 35i along b and 9.0 + 33i along c.", "The remaining notes are on the crystal's structure and ground state.", "Another structure of this formula, one from the Materials Project in space group P6_3/mmc, lies 33 meV per atom below the crystal."]}, "run_times": {"this_property": ["r²SCAN single point with independent-particle optics (12 atoms, 375 k-points, 196 bands, k·p interpolation between the k-points): 4.3 min on 4 vCPUs (Intel Xeon)."]}}